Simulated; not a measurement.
{"formula": "Cs3Ag3Sb2", "space_group": "R-3m", "property": "band gap", "method": {"name": "HSE06, without phonons or spin–orbit coupling, but for the values that name the coupling", "program": "dft", "known_error": "In our tests on 80 compounds of Cu or Ag, HSE06 missed the measured gap by 0.35 eV on average, and was usually too narrow."}, "notes": ["HSE06's band edges were sought on its k-mesh, at points where the ground state's bands lie at or near their edges, and where its own levels pointed to a narrower gap. So a place that symmetry doesn't fix is usually taken from those bands, and is only rough.", "The change that spin–orbit coupling makes to the gap is from HSE06 made self-consistent with it.", "Coordinates of k are in the reciprocal axes of the conventional cell."], "values": {"band_gap_eV": 1.78, "gap_type": "indirect", "valence_top_at": "near k = (0.21, 0.4, 1)", "conduction_bottom_at": "zone-boundary point k = (0, 0, 1.5)", "least_direct_gap_eV": 1.97, "least_direct_gap_at": "zone-boundary point k = (0, 0.5, 1)", "band_gap_with_spin_orbit_eV": 1.74, "least_direct_gap_with_spin_orbit_eV": 1.96}, "structure": {"cell": {"a": 6.603, "c": 23.015}, "sites": [["Cs", "3a", 0, 0, 0], ["Cs", "6c", 0, 0, 0.414], ["Ag", "9d", 0.5, 0, 0.5], ["Sb", "6c", 0, 0, 0.2497]], "relaxed_in": "r²SCAN+rVV10", "starting_structure": "a calculated one, made by putting other elements into a structure from the Materials Project or the Crystallography Open Database and relaxing it with the learned potential PET-OMat"}, "ground_state": {"method": "r²SCAN+rVV10", "program": "dft", "energy_above_hull_meV_per_atom": 0, "band_gap_eV": 1.48, "band_gap_with_spin_orbit_eV": 1.45, "magnetic_order": "none"}, "run_times": {"this_property": ["HSE06 single point with band energies, 2 runs (8 atoms, bands at 2 k-points): 26 s (16 k-points) and 31 s (4×4×4 k-mesh) on 16 vCPUs (Intel Xeon).", "HSE06+SOC single point with band energies (8 atoms, 16 k-points, bands at 2 k-points): 56 s on 16 vCPUs (AMD EPYC).", "Together these used 30 vCPU-minutes."]}}